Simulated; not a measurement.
{"formula": "BiHgO2Cl", "space_group": "P2_1/m", "property": "refractive index and optical absorption", "method": {"name": "r²SCAN+rVV10 by independent particles, moved to HSE06's gap, without excitons, local fields, phonons or spin–orbit coupling", "program": "dft", "known_error": "In our tests on 54 crystals with direct gaps over 1.2 eV, it missed the refractive index measured below the gap by 3% on average, while Abbe numbers were about a quarter too high, and absorption near the edge was often only half the measured."}, "notes": ["Local fields would lower the index and the absorption most for light polarised perpendicular to its layers. In our tests on four layered semiconductors, that index less the one within the layers was 0.2 to 0.6 too high, so a large birefringence may be half the real one, and a small one many times too small or of the wrong sign. If p, d or f levels of Bi and Hg form a band edge, spin–orbit coupling mixes them, which can brighten a weak or forbidden transition, though not one that parity forbids, and can shrink the spread between polarisations.", "The onsets share the error of HSE06's gap. In our tests on 150 semiconductors to which it gave 1 to 4 eV, HSE06 missed the measured gap by 0.3 eV on average, and was up to about 1 eV too narrow in ionic ones.", "Coordinates of k are in the reciprocal axes of the conventional cell.", "The remaining notes are on the crystal's structure and ground state.", "Without spin–orbit coupling, a wide gap in r²SCAN+rVV10 of an oxide of Bi is typically within about 10% of the measured edge of absorption."], "values": {"refractive_index_at_long_wavelengths": 2.2, "electronic_permittivity": 4.84, "refractive_index_at_589_nm": 2.29, "refractive_index_at_589_nm_by_polarisation": {"at 41° from a": 2.23, "along b": 2.31, "at 31° from c": 2.33}, "birefringence_at_long_wavelengths": 0.101, "birefringence_at_589_nm": 0.098, "abbe_number": 16, "onset_of_direct_absorption_at_1_per_μm_eV": 3.36, "onset_above_band_gap_eV": 0.24, "onset_of_direct_absorption_at_10_per_μm_eV": 3.59, "direct_absorption_at_589_nm_per_μm": 0, "efficiency_of_an_ideal_solar_cell_0.5_μm_thick_by_direct_absorption_percent": 1.8}, "structure": {"cell": {"a": 6.137, "b": 4.202, "c": 7.578, "beta": 100.66}, "sites": [["Bi", "2e", 0.1889, 0.25, 0.4079], ["Hg", "2e", 0.1742, 0.25, 0.9137], ["O", "2e", 0.9436, 0.25, 0.582], ["O", "2e", 0.9877, 0.25, 0.1482], ["Cl", "2e", 0.5387, 0.25, 0.8082]], "relaxed_in": "r²SCAN+rVV10", "starting_structure": "a calculated one, made by putting other elements into a structure from the Materials Project or the Crystallography Open Database and relaxing it with the learned potential PET-OMat"}, "ground_state": {"method": "r²SCAN+rVV10", "program": "dft", "energy_above_hull_meV_per_atom": 34, "magnetic_order": "none"}, "notes_on_the_results": {"notes": ["Every transition is moved up by 0.80 eV, which makes the least direct gap 3.26 eV, as in HSE06. The band gap in HSE06 is 3.12 eV, and without phonons nothing is absorbed between the two.", "The transition across r²SCAN+rVV10's least direct gap, at the zone-boundary point k = (0, 0, 0.5), is forbidden or nearly so: its Kane energy 2|p|²/m is under 0.01 eV. The first transition at that point whose mean Kane energy is 1 eV or more lies 0.41 eV higher.", "Some polarisation reaches 1 per μm at 3.34 eV, and at 3.48 eV all of them do, a spread of 0.14 eV. The first polarisation lies at 26° from c and the last along b, 90° apart.", "Up to 10 eV, the mean ε₂, smoothed by 0.1 eV, has a peak of 6.4 at 6.1 eV.", "Sunlight (AM1.5G) offers 1.3 mA/cm² above the band gap of 3.12 eV, of which a film 500 nm thick on a mirror, with no reflection at its front, absorbs 0.7 by direct transitions. With only the radiative loss of a perfect absorber with that gap, a film's efficiency would be 1.8%.", "Spin–orbit coupling, which is left out, narrows the band gap by 0.06 eV, but hardly changes the least direct one."]}, "run_times": {"this_property": ["HSE06 single point with band energies (10 atoms, 48 k-points, bands at 6 k-points): 15 s on 16 vCPUs (Intel Xeon).", "r²SCAN+rVV10 single point with independent-particle optics (10 atoms, 80 k-points, 92 bands, k·p interpolation between the k-points): 51 s on 4 vCPUs (Intel Xeon).", "r²SCAN+rVV10 single point with independent-particle optics (10 atoms, 80 k-points, 1 k-point for the optics, 17 empty bands): 27 s on 4 vCPUs (Intel Xeon).", "Together these used 9.2 vCPU-minutes."]}}